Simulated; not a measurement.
{"formula": "Sr2PtTiO6", "space_group": "I4/m", "property": "electronic permittivity and Born charges", "method": {"name": "HSE06 perturbation theory, with the ions held, on the structure from r²SCAN", "program": "dft", "known_error": "In our tests of HSE06 on 19 crystals without moments, the electronic permittivity was typically 2% from the measured one, and at worst 35% too low."}, "notes": ["The indices and the reflectance, at normal incidence, hold well below the gap and above the vibrations, and the polarisability is by Clausius and Mossotti's relation. A single permittivity is a mean over directions, and the single index and the reflectance follow from the mean electronic permittivity. The principal indices are listed lowest first, and the birefringence is their spread.", "Tensors have x along a and y in the plane of a and b, and a Born tensor is that of the atom at its site's listed position, with a row for each direction of the field. An element's sites are numbered in the structure's order.", "The structure's stability wasn't tested in HSE06.", "The values leave out spin–orbit coupling.", "The remaining notes are on the crystal's structure and ground state.", "In our tests on compounds of Rh, Ir, Pd, Pt or Au with oxygen or a halogen, the gap in r²SCAN was typically 30 to 50% narrower than HSE06's, which may itself be too wide.", "With spin–orbit coupling a gap in r²SCAN is usually too narrow, so it needn't be nearer the real one than the gap without."], "caution": "Some of these results are doubtful; see the notes after them.", "values": {"electronic_permittivity": 5.63, "refractive_index": 2.37, "principal_refractive_indices": [2.372, 2.373, 2.373], "birefringence": 0.001, "reflectance_below_the_gap": 0.166, "electronic_polarisability_Å3_per_formula_unit": 17.5, "electronic_permittivity_tensor": [[5.63, 0, 0], [0, 5.63, 0], [0, 0, 5.63]], "born_charges_e": [{"site": "Sr", "mean": 2.58, "tensor": [[2.54, 0, 0], [0, 2.54, 0], [0, 0, 2.65]]}, {"site": "Pt", "mean": 3.73, "tensor": [[3.74, 0.1, 0], [-0.1, 3.74, 0], [0, 0, 3.71]]}, {"site": "Ti", "mean": 7.78, "tensor": [[7.77, -0.78, 0], [0.78, 7.77, 0], [0, 0, 7.81]]}, {"site": "O1", "mean": -2.77, "tensor": [[-1.5, 0.03, 0], [-0.03, -1.5, 0], [0, 0, -5.3]]}, {"site": "O2", "mean": -2.78, "tensor": [[-3.52, -1.68, 0], [-1.99, -3.27, 0], [0, 0, -1.56]]}]}, "structure": {"cell": {"a": 5.528, "c": 7.913}, "sites": [["Sr", "4d", 0, 0.5, 0.25], ["Pt", "2a", 0, 0, 0], ["Ti", "2b", 0, 0, 0.5], ["O", "4e", 0, 0, 0.2531], ["O", "8h", 0.2193, 0.2879, 0]], "relaxed_in": "r²SCAN", "starting_structure": "a calculated one, made by putting other elements into a structure from the Materials Project or the Crystallography Open Database and relaxing it with the learned potential PET-OMat"}, "ground_state": {"method": "r²SCAN", "program": "dft", "energy_above_hull_meV_per_atom": 0, "magnetic_order": "none"}, "notes_on_the_results": {"notes": ["Where the gap without exact exchange is narrow or closed, as it is here, HSE06's electronic permittivity can be far off."]}, "run_times": {"this_property": ["HSE06 single point (10 atoms, 4×4×4 k-mesh): 7 s on 16 vCPUs (AMD EPYC).", "HSE06 DFPT permittivity and Born charges with their ground state (10 atoms, 4×4×4 k-mesh, further k-points of its own for the field's response): 28 s on 16 vCPUs (AMD EPYC).", "Together these used 9.3 vCPU-minutes."]}}